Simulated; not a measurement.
{"material": "amorphous Hf₅₈Si₂₉Ti₁₃ oxide", "nominal_atomic_percent": {"Hf": 19.33, "O": 66.67, "Si": 9.67, "Ti": 4.33}, "how_its_cells_were_made": "The learned potential PET-MAD-S 1.6 cooled 6 melts of about 100 atoms (starting temperature 3900 to 4400 K) at 85 to 98 K/ps, with its pressure corrected to DFT's, to 45% of their starting temperature, and then to 300 K in a few ps. VASP, in r²SCAN+rVV10 without spin, then relaxed each glass's atoms and volume at 0 K. Springs kept the hot anions from pairing. So fast a quench leaves more disorder than a real glass has, and the composition may really crystallise or unmix.", "cell": "Number 6 of 6. One cell's values scatter about the glass's.", "atoms_in_the_cell": {"Hf": 20, "O": 68, "Si": 10, "Ti": 4}, "structure": {"method": "A learned potential's quench, last relaxed in r²SCAN+rVV10 by our DFT code.", "cubic_cell_side_angstrom": 10.996, "positions_angstrom": {"Hf": [[8.13, 7.64, 8.4], [2.45, 1.04, 8.09], [7.39, 5.95, 10.94], [10.3, 8.22, 5.69], [6.09, 2.69, 1.31], [9.33, 0.42, 5.68], [9.24, 6.21, 2.53], [6.51, 8.98, 1.78], [7.73, 10.99, 10.34], [3.24, 1.78, 10.84], [9.68, 9.8, 2.55], [2.9, 5.65, 10.39], [4.04, 9.48, 10.61], [4.95, 7.21, 8.33], [1.63, 2.75, 5.44], [10.71, 2.26, 8.53], [1.24, 5.82, 4.27], [10.73, 9.51, 8.81], [9.87, 5.03, 6.21], [10.38, 5.54, 9.66]], "O": [[4.52, 8.34, 1.63], [9.74, 3.42, 10.0], [3.84, 2.46, 8.52], [3.49, 0.12, 9.52], [9.22, 9.35, 4.46], [3.6, 7.59, 10.1], [2.88, 7.06, 3.47], [6.1, 3.72, 7.79], [6.69, 0.19, 8.66], [7.45, 0.66, 5.25], [0.61, 0.23, 8.15], [1.38, 2.7, 7.37], [4.45, 5.4, 9.07], [10.07, 6.33, 4.48], [3.49, 5.88, 1.29], [10.08, 7.52, 9.26], [7.6, 5.08, 3.2], [9.62, 0.73, 3.47], [6.44, 10.04, 3.41], [1.76, 8.81, 1.85], [0.23, 5.13, 2.51], [9.74, 0.94, 10.18], [5.19, 3.91, 2.84], [6.87, 1.6, 2.77], [0.74, 10.18, 3.85], [3.57, 3.78, 10.65], [7.93, 1.95, 0.45], [8.71, 9.54, 9.4], [8.08, 4.35, 6.2], [1.03, 7.88, 4.68], [5.38, 6.48, 3.19], [2.67, 4.25, 4.3], [4.84, 9.25, 8.74], [6.47, 6.28, 7.3], [3.42, 9.86, 4.55], [5.75, 4.8, 5.25], [0.2, 1.36, 5.19], [0.89, 4.9, 10.99], [0.99, 9.49, 10.4], [3.27, 7.23, 7.23], [1.06, 5.99, 6.33], [5.39, 1.98, 10.52], [10.09, 7.93, 2.21], [8.22, 10.02, 1.21], [2.79, 10.85, 0.83], [7.52, 7.25, 1.59], [4.96, 10.63, 6.62], [10.47, 2.81, 1.35], [10.51, 4.4, 7.98], [4.96, 1.02, 4.4], [1.44, 6.19, 8.92], [0.16, 4.04, 4.99], [1.99, 3.3, 1.62], [2.17, 1.78, 3.62], [0.81, 8.34, 7.4], [0.19, 10.93, 1.53], [9.3, 5.53, 0.62], [5.91, 10.07, 0.17], [6.56, 7.42, 9.82], [6.31, 4.36, 0.13], [1.5, 1.95, 9.85], [2.91, 1.04, 6.06], [9.23, 6.93, 6.79], [9.42, 1.69, 7.19], [9.74, 9.78, 6.9], [4.2, 1.93, 1.74], [8.35, 5.71, 9.21], [6.81, 8.82, 7.35]], "Si": [[6.59, 4.77, 6.66], [4.06, 6.92, 2.35], [6.49, 0.6, 3.95], [5.91, 10.08, 7.8], [0.57, 4.05, 1.34], [4.06, 0.1, 5.37], [6.05, 5.06, 3.67], [1.38, 10.04, 0.86], [9.48, 2.28, 0.12], [1.71, 6.96, 7.49]], "Ti": [[3.31, 3.08, 2.86], [0.45, 0.89, 3.39], [2.14, 8.9, 3.66], [5.05, 3.5, 9.29]]}}, "density": {"method": "The volume that VASP's r²SCAN+rVV10 gave after the learned potential's quench.", "known_error": "It was 4% from the measured density (root mean square) in 45 oxide glasses and dense films.", "g_per_cm3": 6.41}, "thermal_conductivity": {"method": "Calculated by the harmonic theory of Allen and Feldman, in r²SCAN+rVV10 without spin, by our plane-wave PAW DFT code. That relaxed the cell's atoms again at its volume, to 0.003 eV/Å, and found its force constants by perturbation theory, at 500 eV and Γ. They were interpolated to 4×4×4 wavevectors, with the long-ranged forces of the Born charges. A mode's diffusivity sums its couplings to the others by the heat flux, and we gave that sum's delta function a Gaussian's standard deviation of 1.2 meV, which is four spacings of the lower half of the modes. The modes have Bose–Einstein statistics, and the structure is frozen at every temperature. Anharmonicity, the long free paths of sound waves, any electrons' heat and a film's interfaces are left out.", "known_error": "It usually reads low, and it failed its check on films. For about 55 bulk oxide glasses at room temperature, it gave a median 0.8 of the measured value, and 0.65 to 1.1 for eight in ten. About a quarter of those were measured as diffusivities, which we multiplied by our own heat capacities. For 19 oxide and nitride films the median was 0.8 too, but that range was 0.5 to 1.6, and it predicted the changes between one laboratory's films no better than assuming none. In–Zn and In–Ga–Zn oxides read 0.45 to 0.75, and no oxide of Hf or Zr could be checked. Other temperatures are nearly unchecked, and the cold values can be much lower still, as Si₃N₄'s was at 100 K.", "at_300_k_w_per_m_k": 0.676, "along_x_y_and_z_at_300_k_w_per_m_k": [0.673, 0.651, 0.702], "by_temperature_w_per_m_k": {"100 K": 0.336, "150 K": 0.459, "200 K": 0.553, "250 K": 0.623, "300 K": 0.676, "400 K": 0.745, "500 K": 0.786, "600 K": 0.812}}, "dielectric_response": {"method": "Perturbation theory in r²SCAN+rVV10 by our DFT code, on a shifted 2×2×2 mesh, with the ions' part from the harmonic modes at Γ. One soft mode can dominate that part in a cell.", "known_error": "These weren't themselves checked against measurements. In 356 oxide cells both constants were a median 2% above those of a method in VASP, whose static constant erred by about 25% against measured oxides. That one was 1.6 to 1.8 times too high for five of nine films with much La or Zr, and only 0.4 to 0.6 of the four highest measured constants, those of Nb₂O₅, SrTa₂O₆, LaLuO₃ and a bismuth borate.", "electronic_dielectric_constant": 3.64, "static_dielectric_constant": 11.8, "mean_born_charges_e": {"Hf": 4.75, "O": -2.21, "Si": 3.69, "Ti": 4.58}}, "run_times": ["r²SCAN+rVV10 relaxation, perturbation theory with a field and Allen–Feldman sums in our DFT code (102 atoms): 745 s on 16 vCPUs (AMD EPYC)."]}